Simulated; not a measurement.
{"formula": "HfNb2P", "space_group": "Cmcm", "property": "relaxed structure and formation energy", "method": {"name": "r²SCAN", "program": "dft", "known_error": "On compounds other than oxides and halides in our tests, it missed measured formation enthalpies by 0.06 eV per atom and volumes by 1.6% on average. Its competing phases and elements may have used any of our builds. Put on one zero, their energies agreed within 0.13 meV per atom in nine of ten, but about one magnetic run in fifty ended in another state."}, "notes": ["A learned potential took the relaxation's first steps, and DFT finished it. No distortion of lower symmetry was looked for, except any that an order of spins or orbitals brings, so the crystal may be unstable against one.", "The values with spin–orbit coupling rest on a further run, with no atom moved. All the others leave it out.", "The hull is built from a list of measured and predicted phases of these elements, in the same method. Most of those were relaxed by a learned potential and then loosely by DFT, which in a few left the potential's cell as it was.", "In our tests the cohesive energies of 22 transition metals missed by 0.4 eV per atom on average, and a compound carries its elements' errors in proportion.", "The states at the Fermi level are averaged over about 0.1 eV.", "Our list of phases has no other structure of this formula, so none was compared."], "structure": {"cell": {"a": 3.508, "b": 9.911, "c": 8.02}, "sites": [["Hf", "4c", 0, 0.0425, 0.25], ["Nb", "8f", 0, 0.3508, 0.0532], ["P", "4c", 0, 0.7548, 0.25]], "relaxed_in": "r²SCAN", "before_relaxation": {"source": "a calculated one from the Alexandria database", "space_group": "Cmcm", "cell": {"a": 3.524, "b": 9.942, "c": 8.033}, "sites": [["Hf", "4c", 0, 0.0425, 0.25], ["Nb", "8f", 0, 0.3518, 0.0535], ["P", "4c", 0, 0.7543, 0.25]]}}, "values": {"formation_energy_eV_per_atom": -0.846, "energy_above_hull_meV_per_atom": 1, "cohesive_energy_eV_per_atom": 6.5, "band_gap_eV": 0.0, "states_at_fermi_level_per_eV_per_atom": 0.4, "unenhanced_sommerfeld_coefficient_mJ_per_K2_per_mol_of_atoms": 0.94, "density_g_per_cm3": 9.41, "volume_Å3_per_atom": 17.43, "magnetic_order": "none", "formation_energy_with_spin_orbit_eV_per_atom": -0.847, "band_gap_with_spin_orbit_eV": 0.0, "states_at_fermi_level_with_spin_orbit_per_eV_per_atom": 0.4, "dimensions_of_bonding": 3, "is_polar": false, "nearest_neighbours_Å": {"Nb–P": 2.54, "Hf–P": 2.74}, "neighbours": {"Hf": "3 P (2 at 2.74 and 1 at 2.85 Å), 10 Nb (4 at 3.03, 4 at 3.18 and 2 at 3.44 Å) and 2 Hf at 3.51 Å", "Nb": "3 P (2 at 2.54 and 1 at 2.65 Å), 6 Nb at 2.79 to 3.51 Å and 5 Hf (2 at 3.03, 2 at 3.18 and 1 at 3.44 Å)", "P": "6 Nb (4 at 2.54 and 2 at 2.65 Å) and 3 Hf (2 at 2.74 and 1 at 2.85 Å)"}, "lowest_mixture_of_other_formulas": [{"formula": "HfNbP", "space_group": "Pnma", "share_of_atoms": 0.75, "formation_energy_eV_per_atom": -1.129, "structure_is_from": "the Materials Project"}, {"formula": "Nb", "share_of_atoms": 0.25}], "energy_above_that_mixture_meV_per_atom": 1}, "notes_on_the_results": {"notes": ["Through its 3 P, Hf shares edges with 2 Nb, and corners with 6 Hf (Hf–P–Hf 80 to 140°) and 14 Nb. Through its 3 P, Nb shares edges with 1 Hf and 3 Nb, and corners with 7 Hf and 9 Nb (Nb–P–Nb 87 to 136°).", "The formation energy is relative to hcp Hf, bcc Nb and black P (measured enthalpies usually start from red P or else from white P, which lies higher).", "The relaxed crystal is itself among the listed phases, one from Alexandria.", "No lower state came from starting with parallel spins."]}, "run_times": {"relaxation_and_ground_state": ["The learned potential PET-MAD, first guess at the structure, which DFT may not use (8 atoms): 10 s on 4 vCPUs (Intel Xeon).", "r²SCAN single point, 5 runs (8 atoms): from 9 s (240 k-points, light settings) to 18 s (600 k-points) on 4 vCPUs (AMD EPYC), summing to 70 s.", "r²SCAN relaxation (8 atoms, 288 k-points, 6 steps): 11 s on 16 vCPUs (AMD EPYC).", "r²SCAN single point with band energies (8 atoms, 324 k-points, bands at 286 k-points): 11 s on 16 vCPUs (AMD EPYC).", "r²SCAN single point with density of states (8 atoms, 144 k-points, 1,152-point k-mesh for the density of states): 22 s on 4 vCPUs (AMD EPYC).", "r²SCAN+SOC single point with density of states (8 atoms, 144 k-points, 1,152-point k-mesh for the density of states): 23 s on 16 vCPUs (AMD EPYC).", "Together these used 19 vCPU-minutes."]}}